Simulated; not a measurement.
{"formula": "La8IrCu2", "space_group": "C2/m", "property": "Bader charges", "method": {"name": "r²SCAN, with Bader's analysis of the density", "program": "our DFT code", "known_error": "In our tests on over 100 crystals, our DFT code's and VASP's mean charges of an element differed by 0.01 e in the median, and by about 0.3 e at most, in perchlorates, where our DFT code's match a calculation with all the electrons."}, "notes": ["Sites are numbered by element in the order of the structure's list, and are given only where an element's atoms differ by 0.05 e or more.", "A Bader charge is not an oxidation state: in a salt it's usually smaller, and in an alloy it also counts how the atoms share the space.", "Our own script averages the atoms' charges, and gives any maximum of the density on a bond between two like atoms of a non-metal or metalloid to those atoms.", "Electrons between the atoms, as in an electride, count as an atom's unless the density has a maximum there.", "The values leave out spin–orbit coupling."], "caution": "The crystal's structure or ground state is in some doubt; see the notes after the results.", "structure": {"cell": {"a": 18.954, "b": 4.049, "c": 9.262, "beta": 92.4}, "sites": [["La", "4i", 0.0943, 0, 0.5057], ["La", "4i", 0.1548, 0, 0.9899], ["La", "4i", 0.2672, 0, 0.6679], ["La", "4i", 0.4978, 0, 0.7884], ["Ir", "2a", 0, 0, 0], ["Cu", "4i", 0.3386, 0, 0.2678]], "relaxed_in": "r²SCAN", "starting_structure": "a calculated one from the Alexandria database"}, "values": {"mean_charges_e": {"La": 0.63, "Ir": -1.99, "Cu": -1.53}, "charges_of_unlike_sites_e": {"La1": 0.22, "La2": 0.98, "La3": 0.39, "La4": 0.95}, "mean_basin_volumes_Å3": {"La": 33.0, "Ir": 32.9, "Cu": 28.9}}, "ground_state": {"method": "r²SCAN", "program": "our DFT code", "energy_above_hull_meV_per_atom": 44, "magnetic_order": "ferromagnetic", "kind_of_order_is_decided_in_this_method": false}, "notes_on_the_results": {"notes": ["The remaining notes are on the crystal's structure and ground state.", "The magnetic order is undecided, since a rougher run with opposed spins, which are slight within the atomic spheres, ended near or below parallel spins and wasn't followed up. DFT often gives a metal weak moments that the real one lacks, so this one's may not be real."]}, "run_times": {"this_property": ["Our DFT code, r²SCAN single point with Bader charges (11 atoms, 270 k-points, spin-polarised): 3.1 min on 16 vCPUs (Intel Xeon)."]}}